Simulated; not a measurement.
{"material": "amorphous SiO₂/largely crystalline HfO₂ with an oxide layer of 50% V and 50% Y, at 3.6×10¹⁴ cations/cm²", "family": "thinner and thicker dipole layers between amorphous silica and largely crystalline hafnia", "design": {"dopant": "V", "codopant": "Y", "share": 50, "cations": 4}, "added_cations_1e14_per_cm2": {"V": 1.81, "Y": 1.81}, "method": "Learned potentials made this structure. NEP89 quenched the two films, and PET-MAD relaxed them, and then, with every mass set to 25 u, melted the middle of the stack at 5000 K, held it at 3200 K for 4.5 ps, cooled it to 1400 K in 9 ps and then to 100 K, and relaxed it. r²SCAN at 500 eV (PAW, Γ point, dipole correction) then relaxed it for up to 12 steps, towards 0.12 eV/Å. Atoms tagged 0 stayed where the potentials put them, and those tagged 2 moved as one body. The undoped stacks' and crystalline oxides' values were calculated beforehand in the DFT code, with the same PAW files. A threshold shift is the vacuum step of a blank, which is the same stack with a layer of HfO₂, less this stack's. The blank's layer has as many cations as this one. What HSE06 adds to the blank is taken from a blank with eight. No cell was tested for whether bonds still join the silica to the hafnia.", "check_against_measurements": "At this dose the method failed its check. With La, Al and Y, mean shifts from the blank were 0.165 V off, where predicting no shift gives 0.166, though the three came out in the measured order. From the stack with no layer, which wasn't the check's zero, they were 0.05 V off. The measured values were interpolated or scaled from other doses, and the other elements and quantities are unchecked at this one. No measured shift was compared for V. Measured with Y alone, in other stacks: −0.14 V for 0.1 nm of its oxide, and −0.22 V for 0.7 nm (Zheng et al., IEEE Transactions on Electron Devices, 2022).", "limits": "There is no silicon channel, gate metal or fixed charge, and the layer was put at the interface by hand. The potentials have no explicit long-range electrostatics. PET-MAD's energies favour large dipoles more than r²SCAN's do, so it probably exaggerates differences between layers. The slab's free faces can set its gap. The melt's height is fixed by an assumed volume for each oxide, which the added thickness mostly repeats.", "note": "This is one small glass. Its step scatters from glass to glass by 0.6 to 1.2 V, depending on the layer, so only the mean of many is a prediction. A state's shares are as the DFT code divides it among the atoms, and another division would give other shares.", "zero_of_the_shifts": "The blank only adds HfO₂ to HfO₂, which should shift nothing, yet its vacuum step lies 0.21 ± 0.05 V from that of the stack with no layer, for an unknown cause. So the zero of these shifts is unsure by about that much, and those from the blank were mostly more negative than the measured ones. This layer's mean shift is negative from the blank and positive from the stack with no layer, so the calculation doesn't show which way it moves a threshold.", "threshold_shift_of_all_cells_V": {"mean": -0.202, "standard_error": 0.075, "cells": 128, "mean_from_the_stack_with_no_layer": 0.011}, "r2SCAN": {"vacuum_step_hafnia_less_silica_eV": -2.107, "slab_gap_eV": 1.163, "highest_filled_state_shares": {"O": 0.94, "Si": 0.05, "Hf": 0.0, "V": 0.0, "Y": 0.0}, "lowest_empty_state_shares": {"O": 0.26, "Si": 0.0, "Hf": 0.03, "V": 0.71, "Y": 0.0}, "threshold_shift_V": 0.684, "largest_force_left_eV_per_angstrom": 0.107, "dopants": {"V": {"effective_coordination_number": 4.11, "oxygen_bond_angstrom": 1.754, "share_of_its_oxygens_on_Si": 0.22, "share_of_its_oxygens_on_Hf": 0.78}, "Y": {"effective_coordination_number": 6.18, "oxygen_bond_angstrom": 2.3, "share_of_its_oxygens_on_Si": 0.46, "share_of_its_oxygens_on_Hf": 0.85}}, "Si_O_Si_bridges": 42, "oxygens_on_one_Si": 13, "O_O_bonds": 0}, "HSE06_on_that_structure": {"vacuum_step_hafnia_less_silica_eV": -2.236, "slab_gap_eV": 2.389}, "structure_from_the_learned_potentials": {"cell_angstrom": [10.5, 10.5, 28.0], "elements": "O Si Si Si O O O Si O O O O O O O Si O O Si Si O O Si O O Si O O Si O Si O Si O Si O O O Si O O O O O Si Si O O O Si O O O O Si O O Si O O O O O Si O Si O Si Si Si O O O O Hf O O O Hf Hf O Hf O Hf Hf O O Hf O O O O Hf O O O O Hf Hf O O O Hf O O Hf O O O O Hf O Hf Hf O O Hf Hf Hf O O O O O O O O O Hf O O Hf Hf Hf Hf O O O O Hf O O O O O V Y O Y O V O O O O O", "tags": "000101011001010100111011011100010111100000010000100101010111101011000101121212111112222212121112122222221121222112121211212212111121221211222111111111111111", "positions_angstrom": [[7.743, 0.365, 5.599], [9.655, 6.299, 8.218], [7.18, 1.645, 6.474], [8.535, 6.695, 11.294], [1.966, 5.513, 5.801], [2.378, 3.374, 9.688], [10.245, 7.582, 7.433], [2.433, 9.736, 10.298], [2.598, 0.812, 10.639], [6.762, 8.245, 5.405], [7.498, 1.3, 8.052], [2.231, 7.231, 12.097], [8.402, 5.485, 7.567], [6.466, 10.151, 12.613], [0.429, 5.288, 8.139], [0.768, 7.948, 12.156], [3.124, 0.401, 6.826], [3.268, 7.054, 7.563], [3.971, 1.716, 14.8], [4.23, 4.484, 13.324], [7.08, 5.93, 10.805], [9.973, 4.476, 5.848], [5.531, 5.938, 11.118], [6.283, 6.015, 16.982], [5.882, 6.712, 7.392], [3.667, 8.016, 12.164], [8.098, 4.733, 15.345], [9.064, 10.364, 12.566], [1.796, 0.036, 7.695], [5.55, 1.588, 6.275], [4.544, 6.226, 8.15], [0.165, 0.346, 15.133], [3.195, 3.532, 8.242], [9.124, 6.659, 9.684], [8.767, 5.878, 14.401], [8.266, 5.97, 12.893], [4.744, 5.538, 14.435], [1.057, 1.199, 8.59], [6.973, 10.341, 8.601], [4.412, 6.795, 5.265], [4.245, 4.676, 7.768], [9.366, 8.758, 5.413], [4.045, 2.17, 8.351], [4.976, 4.597, 11.888], [7.913, 9.271, 5.994], [8.308, 4.665, 6.17], [7.144, 5.593, 5.366], [2.264, 9.379, 8.741], [2.557, 0.945, 14.436], [2.872, 6.86, 5.986], [5.365, 10.351, 8.243], [4.685, 6.249, 9.752], [7.734, 9.245, 7.642], [7.396, 10.276, 10.166], [6.051, 6.814, 5.78], [0.502, 2.056, 11.193], [7.751, 3.126, 6.144], [7.779, 9.785, 11.688], [1.805, 4.129, 15.484], [5.154, 0.602, 14.766], [1.083, 9.325, 11.198], [1.903, 3.441, 7.23], [3.722, 9.009, 10.902], [0.908, 4.65, 6.707], [4.997, 7.114, 12.138], [6.288, 10.073, 14.217], [0.64, 10.018, 6.724], [0.274, 8.526, 6.233], [4.538, 0.976, 7.393], [1.564, 1.98, 9.997], [1.712, 7.989, 5.595], [7.974, 8.211, 11.588], [9.026, 7.492, 18.612], [2.216, 5.773, 20.914], [10.124, 2.076, 18.675], [10.189, 2.277, 20.707], [5.982, 0.557, 19.043], [2.217, 9.273, 20.916], [10.229, 9.33, 18.555], [4.942, 5.856, 18.633], [3.551, 2.123, 16.349], [4.661, 2.036, 18.352], [6.397, 9.229, 17.261], [3.683, 9.272, 22.314], [6.347, 0.529, 21.212], [7.462, 2.28, 20.914], [4.934, 5.778, 20.73], [6.347, 7.527, 21.212], [0.41, 8.705, 13.555], [4.978, 0.526, 22.686], [8.666, 2.636, 17.424], [7.793, 4.029, 22.731], [4.807, 9.232, 18.538], [3.653, 8.687, 13.624], [0.62, 4.042, 19.069], [7.46, 9.278, 20.917], [0.908, 0.479, 19.083], [3.682, 2.271, 22.314], [8.939, 2.277, 22.295], [10.232, 7.527, 22.661], [7.791, 0.53, 22.73], [10.188, 5.776, 20.707], [3.682, 5.772, 22.312], [4.934, 9.277, 20.731], [0.903, 7.558, 19.104], [7.284, 4.076, 17.066], [2.534, 7.521, 22.73], [3.569, 0.29, 18.024], [2.535, 4.022, 22.73], [4.978, 7.523, 22.687], [1.103, 0.522, 21.195], [0.706, 5.844, 17.378], [2.27, 7.418, 17.464], [1.103, 4.022, 21.192], [7.681, 0.053, 14.946], [2.534, 0.522, 22.735], [9.383, 9.389, 14.778], [8.939, 5.776, 22.294], [2.014, 4.052, 17.52], [6.129, 4.171, 18.95], [10.233, 4.024, 22.663], [3.945, 8.361, 16.656], [10.23, 0.527, 22.662], [4.978, 4.026, 22.688], [3.601, 7.587, 18.99], [4.935, 2.279, 20.731], [1.271, 9.229, 17.088], [9.026, 9.279, 16.817], [1.884, 0.601, 16.407], [1.02, 2.217, 17.178], [2.217, 2.271, 20.916], [4.463, 7.466, 14.94], [1.102, 7.523, 21.192], [8.938, 9.276, 22.294], [7.548, 7.65, 17.2], [7.462, 5.777, 20.915], [8.936, 0.421, 18.798], [3.364, 5.632, 17.354], [7.793, 7.527, 22.729], [6.347, 4.028, 21.213], [10.188, 9.277, 20.707], [8.76, 5.11, 18.236], [10.419, 5.6, 14.29], [3.426, 3.528, 18.768], [2.283, 6.799, 15.244], [10.088, 5.949, 18.749], [7.496, 0.663, 17.195], [6.118, 8.526, 14.707], [0.708, 0.586, 12.751], [4.345, 2.949, 13.847], [1.619, 5.412, 14.455], [8.634, 7.313, 15.279], [6.081, 2.443, 16.941], [6.197, 7.481, 19.055], [2.604, 4.822, 13.132], [10.188, 6.9, 11.747]]}, "structure_after_r2SCAN": {"cell_angstrom": [10.5, 10.5, 28.0], "elements": "O Si Si Si O O O Si O O O O O O O Si O O Si Si O O Si O O Si O O Si O Si O Si O Si O O O Si O O O O O Si Si O O O Si O O O O Si O O Si O O O O O Si O Si O Si Si Si O O O O Hf O O O Hf Hf O Hf O Hf Hf O O Hf O O O O Hf O O O O Hf Hf O O O Hf O O Hf O O O O Hf O Hf Hf O O Hf Hf Hf O O O O O O O O O Hf O O Hf Hf Hf Hf O O O O Hf O O O O O V Y O Y O V O O O O O", "tags": "000101011001010100111011011100010111100000010000100101010111101011000101121212111112222212121112122222221121222112121211212212111121221211222111111111111111", "positions_angstrom": [[7.743, 0.365, 5.599], [9.655, 6.299, 8.218], [7.18, 1.645, 6.474], [8.505, 6.676, 11.204], [1.966, 5.513, 5.801], [2.392, 3.387, 9.687], [10.245, 7.582, 7.433], [2.554, 9.764, 10.261], [2.728, 0.839, 10.567], [6.762, 8.245, 5.405], [7.498, 1.3, 8.052], [2.247, 7.146, 11.888], [8.402, 5.485, 7.567], [6.499, 10.193, 12.486], [0.429, 5.288, 8.139], [0.859, 7.989, 12.073], [3.124, 0.401, 6.826], [3.268, 7.054, 7.563], [4.083, 1.557, 14.615], [4.392, 4.229, 13.047], [7.079, 5.944, 10.582], [9.973, 4.476, 5.848], [5.572, 5.837, 10.989], [6.476, 5.714, 16.626], [5.882, 6.712, 7.392], [3.692, 7.912, 12.003], [8.346, 4.463, 15.003], [9.164, 10.13, 12.484], [1.796, 0.036, 7.695], [5.55, 1.588, 6.275], [4.544, 6.226, 8.15], [0.204, 0.19, 15.056], [3.195, 3.532, 8.242], [9.207, 6.66, 9.688], [8.955, 5.645, 14.077], [8.328, 5.711, 12.612], [4.914, 5.22, 14.2], [1.057, 1.199, 8.59], [6.973, 10.341, 8.601], [4.412, 6.795, 5.265], [4.245, 4.676, 7.768], [9.366, 8.758, 5.413], [4.045, 2.17, 8.351], [5.17, 4.396, 11.638], [7.913, 9.271, 5.994], [8.308, 4.665, 6.17], [7.144, 5.593, 5.366], [2.264, 9.379, 8.741], [2.659, 0.786, 14.304], [2.872, 6.86, 5.986], [5.365, 10.351, 8.243], [4.622, 6.277, 9.745], [7.734, 9.245, 7.642], [7.488, 10.241, 10.12], [6.051, 6.814, 5.78], [0.588, 2.018, 11.209], [7.751, 3.126, 6.144], [7.802, 9.701, 11.62], [1.966, 3.906, 15.062], [5.212, 0.394, 14.696], [1.22, 9.375, 11.179], [1.903, 3.441, 7.23], [3.837, 8.963, 10.8], [0.908, 4.65, 6.707], [4.967, 6.91, 12.122], [6.364, 9.933, 14.068], [0.64, 10.018, 6.724], [0.274, 8.526, 6.233], [4.538, 0.976, 7.393], [1.613, 1.972, 9.98], [1.712, 7.989, 5.595], [7.775, 8.109, 11.581], [9.249, 7.186, 18.256], [2.462, 5.502, 20.507], [10.343, 1.854, 18.278], [10.435, 2.007, 20.3], [6.184, 0.314, 18.675], [2.463, 9.002, 20.51], [10.41, 9.044, 18.177], [5.1, 5.516, 18.232], [3.707, 2.11, 16.14], [4.918, 1.862, 18.039], [6.577, 8.962, 16.928], [3.928, 9.001, 21.907], [6.593, 0.258, 20.806], [7.708, 2.009, 20.508], [5.18, 5.507, 20.323], [6.593, 7.256, 20.806], [0.71, 8.698, 13.528], [5.223, 0.255, 22.28], [8.857, 2.375, 17.088], [8.039, 3.758, 22.324], [4.983, 8.956, 18.137], [3.726, 8.566, 13.465], [0.916, 3.794, 18.679], [7.705, 9.008, 20.511], [1.165, 0.221, 18.595], [3.928, 2.001, 21.908], [9.185, 2.006, 21.888], [10.477, 7.256, 22.255], [8.037, 0.259, 22.323], [10.434, 5.505, 20.3], [3.927, 5.501, 21.905], [5.18, 9.007, 20.324], [1.118, 7.252, 18.706], [7.501, 3.81, 16.688], [2.78, 7.251, 22.324], [3.79, 0.086, 17.648], [2.78, 3.751, 22.323], [5.224, 7.253, 22.281], [1.348, 0.251, 20.788], [0.933, 5.552, 16.961], [2.473, 7.139, 17.051], [1.348, 3.751, 20.786], [7.775, -0.123, 14.762], [2.78, 0.251, 22.328], [9.494, 9.2, 14.52], [9.185, 5.505, 21.888], [2.324, 3.775, 17.083], [6.396, 3.869, 18.59], [10.479, 3.753, 22.256], [4.144, 8.11, 16.294], [10.476, 0.256, 22.256], [5.224, 3.755, 22.282], [3.803, 7.281, 18.596], [5.181, 2.008, 20.325], [1.43, 8.913, 16.723], [9.138, 8.99, 16.546], [2.031, 0.325, 16.247], [1.211, 2.034, 16.812], [2.463, 2.0, 20.51], [4.663, 7.203, 14.566], [1.348, 7.252, 20.786], [9.184, 9.006, 21.888], [7.708, 7.363, 16.891], [7.707, 5.507, 20.509], [9.191, 0.177, 18.48], [3.593, 5.398, 16.861], [8.038, 7.256, 22.322], [6.593, 3.757, 20.806], [10.433, 9.006, 20.3], [9.013, 4.822, 17.851], [10.587, 5.379, 13.852], [3.781, 3.491, 18.435], [2.452, 6.561, 14.851], [10.346, 5.665, 18.348], [7.688, 0.407, 16.935], [6.271, 8.339, 14.405], [0.809, 0.579, 12.755], [4.463, 2.682, 13.546], [1.788, 5.2, 14.041], [8.808, 7.064, 14.953], [6.282, 2.196, 16.589], [6.402, 7.186, 18.671], [2.8, 4.619, 12.738], [10.089, 7.15, 11.786]]}, "run_times": ["melt and quench of 2 cells with the learned potential PET-MAD, 64 runs (156 atoms): 1,928 to 7,287 s each on 4 vCPUs (AMD EPYC, Intel Xeon).", "r²SCAN relaxation, 128 runs (156 atoms): 80 to 894 s each on 16 vCPUs (AMD EPYC, Intel Xeon).", "HSE06 single point, 4 runs (156 atoms): 507 to 569 s each on 16 vCPUs (AMD EPYC)."]}